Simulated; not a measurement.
{"guest": "Sc", "face": "Cu(110)", "about": "Sc in place of Cu, from the face inwards. That bears on whether it gathers at the face of a growing film of Cu, or is buried in it.", "method": "Plane-wave PAW DFT in VASP 6.6.1, with its usual datasets at 450 eV. rev-vdW-DF2 made the structures, from the proposals of the learned potential PET-MAD. RPBE, BEEF-vdW and r²SCAN+rVV10 are single points on those, with all lengths scaled to each one's own lattice. The face is an ideal one, in a small cell with no other defect, and energies are electronic unless they say otherwise. The slab is Cu54, 10.1 Å thick with its lowest 18 atoms held, in a cell of 0.55 nm² by 23.7 Å. Its k-mesh is 3×3 for structures and 7×7 for energies, which are extrapolated from a Gaussian smearing of 0.2 eV, and have a dipole correction. The slab's runs have no spin, and each state was tested for a magnet from one start in rev-vdW-DF2. Against rev-vdW-DF2's, lengths are +2.0% in RPBE, +1.6% in BEEF-vdW, -1.0% in r²SCAN+rVV10. The guest is counted from solid Sc, and the atom that it replaces from solid Cu.", "search": "One Cu atom was replaced in each of 4 of its planes. At each site, PET-MAD relaxed 32 starts up to 1.5 Å off the site, and DFT the lowest one or two that stayed within 2.4 Å of it and left the other atoms on theirs. Any structure in which whole planes of the film had slid was set aside, even if lower, since these values are for the unfaulted film. The guest may be lower between the atoms, on top of the face, or where a neighbour has filled the site, none of which is sought here, and nor is any barrier.", "known_errors": ["Our check against measurements, mostly quoted ones, had only lone atoms in pure metals, with no halogen and only two on a lattice site. It added the interstitials' zero-point energies. For the deepest H's energy against the enthalpy of solution in the bulk, in 14 cases (H), rev-vdW-DF2 was off by a mean 0.11 eV (24% of their mean size), and by 21% in the changes between them, which met our mark. The first figure is 42% in RPBE, 52% in BEEF-vdW and 23% in r²SCAN+rVV10. For the face's state against the deepest, beside the enthalpy of segregation, in 15 cases (C, S, Si and H), rev-vdW-DF2 was off by a mean 0.29 eV (23% of their mean size), and by 56% in the changes between them, which missed our mark. The first figure is 25% in RPBE, 25% in BEEF-vdW and 30% in r²SCAN+rVV10. Those on a lattice site were off by 0.70 eV (50%) and 0.75 eV (79%), against measurements that we had marked beforehand as weak.", "In random samples, the differences between a case's states and tops moved by a mean 0.01 eV (1% of their mean size) and at most 0.10 eV, in 174 cases, with two more k-points each way in rev-vdW-DF2. Lone atoms' formation energies then moved by a mean 0.01 eV (1% of their mean size) and at most 0.14 eV, in 171 cases. The Bader charges' grid wasn't tested.", "Our DFT code, a second code with its own datasets, differed on the energies between states and tops by a mean 0.02 eV (1% of their mean size) and at most 0.14 eV, in 122 cases, and in r²SCAN+rVV10 by a mean 0.02 eV (1% of their mean size) and at most 0.15 eV, in 122 cases. It didn't repeat the formation energies.", "On lattice sites, a larger slab moved those differences in rev-vdW-DF2 by a mean 0.11 eV (13% of their mean size) and at most 0.53 eV, in 18 cases, and the formation energies by a mean 0.09 eV (5% of their mean size) and at most 0.59 eV, in 20 cases.", "Between the atoms, a larger slab moved those differences in rev-vdW-DF2 by a mean 0.08 eV (4% of their mean size) and at most 0.37 eV, in 9 cases, and the formation energies by a mean 0.05 eV (4% of their mean size) and at most 0.20 eV, in 9 cases.", "With three times the starts, on the same potential, 1 of 119 states and 1 of 15 tops were new or over 0.05 eV lower."], "sites": [{"site_under_the_outermost_atoms_Å": 0.0, "the_guest_lies": "in the site", "formation_energy_eV": {"rev-vdW-DF2": -0.74, "RPBE": -0.5, "BEEF-vdW": -0.5, "r²SCAN+rVV10": -0.82, "range": "0.32 eV, 50% of their mean size", "signs": "agree"}, "energy_over_that_at_3.7_Å_eV": {"rev-vdW-DF2": -0.55, "RPBE": -0.37, "BEEF-vdW": -0.31, "r²SCAN+rVV10": -0.85, "range": "0.54 eV, 104% of their mean size", "signs": "agree"}, "in_rev-vdW-DF2": {"move_off_the_site_Å": 0.38, "height_over_the_clean_face's_outermost_atoms_Å": 0.38, "nearest_neighbours_Å": {"Cu": [2.64, 2.64, 2.69, 2.69, 2.69, 2.69, 2.79]}, "bader_charge_e": 1.34, "largest_move_of_a_film_atom_Å": 0.06, "it_and_its_neighbours_Å": "Sc 0.00 0.00 0.38; Cu -0.87 2.46 -0.02; Cu 0.87 -2.46 -0.02; Cu 1.27 1.81 -1.14; Cu -1.28 -1.81 -1.14; Cu 2.13 -0.62 -1.14; Cu -2.13 0.62 -1.14; Cu 0.00 0.00 -2.41"}}, {"site_under_the_outermost_atoms_Å": 1.2, "the_guest_lies": "in the site", "formation_energy_eV": {"rev-vdW-DF2": -0.5, "RPBE": -0.37, "BEEF-vdW": -0.42, "r²SCAN+rVV10": -0.35, "range": "0.15 eV, 37% of their mean size", "signs": "agree"}, "energy_over_that_at_3.7_Å_eV": {"rev-vdW-DF2": -0.31, "RPBE": -0.25, "BEEF-vdW": -0.23, "r²SCAN+rVV10": -0.38, "range": "0.15 eV, 51% of their mean size", "signs": "agree"}, "in_rev-vdW-DF2": {"move_off_the_site_Å": 0.31, "height_over_the_clean_face's_outermost_atoms_Å": -0.85, "nearest_neighbours_Å": {"Cu": [2.59, 2.59, 2.63, 2.63, 2.64, 2.64, 2.73, 2.73, 2.74, 2.74, 2.85]}, "bader_charge_e": 1.39, "largest_move_of_a_film_atom_Å": 0.29, "it_and_its_neighbours_Å": "Sc 0.00 0.00 -0.85; Cu 0.86 -2.44 -1.02; Cu -0.87 2.44 -1.02; Cu 1.47 1.93 0.17; Cu -1.47 -1.93 0.17; Cu 2.37 -0.57 0.16; Cu -2.37 0.57 0.16; Cu 1.25 1.82 -2.46; Cu -1.25 -1.82 -2.46; Cu 2.14 -0.62 -2.45; Cu -2.14 0.62 -2.44; Cu 0.00 0.00 -3.70"}}, {"site_under_the_outermost_atoms_Å": 2.5, "the_guest_lies": "in the site", "formation_energy_eV": {"rev-vdW-DF2": -0.47, "RPBE": -0.41, "BEEF-vdW": -0.45, "r²SCAN+rVV10": -0.28, "range": "0.19 eV, 47% of their mean size", "signs": "agree"}, "energy_over_that_at_3.7_Å_eV": {"rev-vdW-DF2": -0.28, "RPBE": -0.28, "BEEF-vdW": -0.27, "r²SCAN+rVV10": -0.3, "range": "0.03 eV, 11% of their mean size", "signs": "agree"}, "in_rev-vdW-DF2": {"move_off_the_site_Å": 0.1, "height_over_the_clean_face's_outermost_atoms_Å": -2.37, "nearest_neighbours_Å": {"Cu": [2.54, 2.6, 2.6, 2.63, 2.63, 2.64, 2.65, 2.65, 2.65, 2.65, 2.66, 2.67]}, "bader_charge_e": 1.38, "largest_move_of_a_film_atom_Å": 0.17, "it_and_its_neighbours_Å": "Sc 0.00 0.00 -2.37; Cu -0.01 0.00 0.17; Cu 0.87 -2.45 -2.45; Cu -0.87 2.45 -2.45; Cu 1.31 1.85 -1.04; Cu -1.32 -1.85 -1.05; Cu 2.20 -0.61 -1.03; Cu -2.21 0.61 -1.04; Cu 1.31 1.85 -3.74; Cu -1.31 -1.85 -3.74; Cu 2.19 -0.62 -3.74; Cu -2.19 0.61 -3.74; Cu 0.00 0.00 -5.04"}}, {"site_under_the_outermost_atoms_Å": 3.7, "the_guest_lies": "in the site", "formation_energy_eV": {"rev-vdW-DF2": -0.19, "RPBE": -0.13, "BEEF-vdW": -0.18, "r²SCAN+rVV10": 0.03, "range": "0.22 eV, 166% of their mean size", "signs": "too near zero to tell"}, "in_rev-vdW-DF2": {"move_off_the_site_Å": 0.09, "height_over_the_clean_face's_outermost_atoms_Å": -3.65, "nearest_neighbours_Å": {"Cu": [2.6, 2.6, 2.64, 2.64, 2.64, 2.64, 2.64, 2.65, 2.65, 2.65, 2.67, 2.68]}, "bader_charge_e": 1.39, "largest_move_of_a_film_atom_Å": 0.19, "it_and_its_neighbours_Å": "Sc 0.00 0.00 -3.65; Cu 0.87 -2.45 -3.69; Cu -0.87 2.45 -3.69; Cu 1.33 1.87 -2.34; Cu 2.22 -0.61 -2.35; Cu -1.33 -1.87 -2.34; Cu -2.22 0.61 -2.35; Cu 1.30 1.85 -5.01; Cu -1.30 -1.85 -5.01; Cu 2.19 -0.62 -5.01; Cu -2.19 0.62 -5.01; Cu 0.00 0.00 -6.32; Cu 0.00 0.00 -0.97"}}], "run_times": ["rev-vdW-DF2 single points on a crystal at several volumes in VASP, 2 runs (1 to 2 atoms): 406 to 442 s each on 16 vCPUs (AMD EPYC).", "RPBE single points on a crystal at several volumes in VASP, 2 runs (1 to 2 atoms): 24 to 56 s each on 16 vCPUs (AMD EPYC).", "BEEF-vdW single points on a crystal at several volumes in VASP, 2 runs (1 to 2 atoms): 333 to 589 s each on 16 vCPUs (AMD EPYC).", "r²SCAN+rVV10 single points on a crystal at several volumes in VASP, 2 runs (1 to 2 atoms): 81 to 231 s each on 16 vCPUs (AMD EPYC).", "a search with the learned potential PET-MAD, 5 runs (54 atoms): 28 to 64 s each on 16 vCPUs (AMD EPYC, Intel Xeon).", "rev-vdW-DF2 relaxation of a slab in VASP, with the learned potential PET-MAD choosing the steps, 6 runs (54 atoms): 456 to 746 s each on 16 vCPUs (AMD EPYC, Intel Xeon).", "rev-vdW-DF2 single point on a slab in VASP, with Bader's charges by critic2, 5 runs (54 atoms): 1,012 to 1,826 s each on 16 vCPUs (AMD EPYC, Intel Xeon).", "RPBE, BEEF-vdW and r²SCAN+rVV10 single points on a slab in VASP, 5 runs (54 atoms): 3,588 to 5,407 s each on 16 vCPUs (AMD EPYC, Intel Xeon).", "rev-vdW-DF2 test for spin in VASP, 5 runs (54 atoms): 1,068 to 4,802 s each on 16 vCPUs (AMD EPYC, Intel Xeon)."]}